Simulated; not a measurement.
{"property": "core-level binding energies and their shifts (XPS)", "surface": "bare Ir(111)", "species": "N2O (nitrous oxide), adsorbed whole. 1 of its N is bonded to 1 Ir of the surface; its O is bonded to 1 Ir of the surface.", "series": ["Core levels after adsorption of oxidants on bare Ir(111), changing the oxidant", "Core levels after adsorption of N2O on the close-packed faces of bare metals, changing the metal"], "slab": "The slab was cut from the bulk crystal, with 4 atomic layers. The lowest 2 are held at the bulk's places. Here its cell has 64 Ir, 2 N and O in all, on 1.02 nm², which makes 0.98 of the added species per nm².", "definition": "A binding energy is the energy that takes one electron out of that atom's core shell, with the other electrons relaxed and the nuclei held, as in the main line of an X-ray photoelectron spectrum (XPS). It counts from the Fermi level. For a shift from a gas, the clean face's work function is added. A shift is this line less the other, so that a positive one is a higher binding energy. Its initial-state part is the change in the depth of the shell's Kohn–Sham level without a hole, and its final-state part is the rest, which is negative where the hole is better screened. Satellites, multiplets and vibrations are left out.", "method": "Plane-wave PAW DFT in VASP 6.6.1, in r²SCAN, RPBE and PBEsol, all on that one structure, with a cutoff of 450 eV, real-space projectors, Gaussian smearing of 0.15 eV, a shifted 3×3 mesh, and the Coulomb kernel cut off across the vacuum. The PAW files are Ir, N_GW and O. Each energy is the difference of two self-consistent total energies, with and without the hole (ΔSCF). The hole is spherical and has no spin, and the rest of the core is frozen. The runs have no spin. The electron goes to the Fermi level. Our own classical correction, for a charge and its mirror image with the calculated dipole, takes out the repulsion of the hole's periodic images. Charges are Bader's, from critic2, and count the hole's own. They're only a rough guide to a shift, since a hole makes its atom's basin swell, and the border between two atoms of one element moves easily. So a species' gain of Bader electrons overstates what the hole draws from the slab, most of all where its atom is bonded to the surface. A bond here is a distance within about 0.4 Å of the sum of two covalent radii.", "scale": "The calculation gives only differences, so each functional is made to match one measured line of each element, which no shift depends on: O 1s at 539.9 eV in H2O gas (as given by Ozaki et al., 2016); N 1s at 405.52 eV in NH3 gas (as given by Jana and Herbert, 2023); Ir 4f7/2 at 60.8 eV from the Fermi level in iridium (as given by the X-Ray Data Booklet).", "known_errors": "Our lab check was on faces of metals, clean and with atoms or small molecules. r²SCAN missed 19 measured shifts of the substrate's own top atoms by 0.07 eV on average, or 20% of their mean size (RPBE by 0.06 eV and PBEsol by 0.06 eV), and by 0.1 at most, and had the right sign in 15 of the 15 of 0.2 eV or more. It missed 34 binding energies by 0.20 eV on average, or 0.05% (RPBE by 0.26 eV and PBEsol by 0.27 eV), and by 0.7 at most. In a change of those from one species or surface to another it missed by 0.29 eV, or 23% of the changes' mean size. That met our own marks. On the molecules by which we chose the PAW files, r²SCAN's shifts differed on average from those of all-electron PySCF, whose whole core relaxes, by 0.03 eV for O (2%; 8 molecules; 0.05 eV in the final-state part alone) and 0.04 eV for N (1%; 8 molecules; 0.02 eV in the final-state part alone). No all-electron calculation has tested the frozen core of Ir. In tests on Al, Cu or Ru, a line moved by 0.02 eV on average and 0.07 at most with the holes twice as far apart, at the same coverage (6 holes, in PBEsol); by 0.01 eV on average and 0.02 at most with a finer k-mesh (6 holes, in PBEsol); by 0.04 eV on average and 0.14 at most with a cutoff of 600 eV and exact projectors (6 holes, in r²SCAN). At the top of a tall species the holes' distance moved one by 0.11 eV. No thicker slab of a metal was tested. No shift of a surface species from a free molecule was checked against measurements, and such a one also has the error of the face's vacuum level. The lines are for this coverage, and include the field of the species in the other cells. In three PBEsol tests outside metals, a quarter of the coverage moved a line by 0.14 to 0.37 eV, or 14 to 27% of the species' change to the vacuum level. A line also depends on its structure: bonds 0.02 Å shorter moved one molecule's Hf 4f by 0.22 eV.", "substrate": {"about": "Its own lines are of a hole in a supercell of 64 atoms of the bulk crystal, at the slab's calculated lattice. The scales' crystals have lattices of their own, so even a pure metal's line can differ a little from the one that sets its scale.", "binding_energy_eV": {"Ir 4f7/2": {"r²SCAN": 60.81, "RPBE": 60.81, "PBEsol": 60.81}}, "clean_face's_work_function_eV": {"r²SCAN": 5.56, "RPBE": 5.35, "PBEsol": 5.64}, "work_function_with_the_species_in_r²SCAN_eV": 5.92}, "lines": [{"line": "O 1s", "atom": "O1", "which_is": "O in N2O, bonded to N, and to Ir of the surface", "atoms_like_it_with_itself": 1, "bond_lengths_ang": {"N": [1.34], "surface Ir": [2.04]}, "height_over_the_clean_face's_outermost_heavy_atom_ang": 2.1, "binding_energy_eV": {"r²SCAN": 530.33, "RPBE": 530.44, "PBEsol": 530.63}, "shifts": [{"from": "free N2O's O bonded to N", "eV": {"r²SCAN": -5.91, "RPBE": -5.85, "PBEsol": -5.55}, "initial-state_part_in_r²SCAN_eV": -0.79, "final-state_part_in_r²SCAN_eV": -5.12}], "in_r²SCAN": {"bader_charge_without_and_with_the_hole_e": [-0.55, -0.42], "species'_gain_of_bader_electrons_with_the_hole": 0.81, "correction_for_the_hole's_images_already_included_eV": 0.0}}, {"line": "N 1s", "atom": "N2", "which_is": "N in N2O, bonded to N, and to Ir of the surface", "atoms_like_it_with_itself": 1, "bond_lengths_ang": {"N": [1.2], "surface Ir": [1.98]}, "height_over_the_clean_face's_outermost_heavy_atom_ang": 2.0, "binding_energy_eV": {"r²SCAN": 397.38, "RPBE": 397.41, "PBEsol": 397.6}, "shifts": [{"from": "free N2O's N bonded to N", "eV": {"r²SCAN": -5.57, "RPBE": -5.51, "PBEsol": -5.22}, "initial-state_part_in_r²SCAN_eV": -0.29, "final-state_part_in_r²SCAN_eV": -5.28}], "in_r²SCAN": {"bader_charge_without_and_with_the_hole_e": [-0.3, -0.68], "species'_gain_of_bader_electrons_with_the_hole": 0.88, "correction_for_the_hole's_images_already_included_eV": 0.0}}, {"line": "N 1s", "atom": "N3", "which_is": "N in N2O, bonded to N and O", "atoms_like_it_with_itself": 1, "bond_lengths_ang": {"N": [1.2], "O": [1.34]}, "height_over_the_clean_face's_outermost_heavy_atom_ang": 2.7, "binding_energy_eV": {"r²SCAN": 399.28, "RPBE": 399.25, "PBEsol": 399.4}, "shifts": [{"from": "free N2O's N bonded to N and O", "eV": {"r²SCAN": -7.75, "RPBE": -7.59, "PBEsol": -7.35}, "initial-state_part_in_r²SCAN_eV": -2.59, "final-state_part_in_r²SCAN_eV": -5.16}], "in_r²SCAN": {"bader_charge_without_and_with_the_hole_e": [0.21, -0.31], "species'_gain_of_bader_electrons_with_the_hole": 0.89, "correction_for_the_hole's_images_already_included_eV": 0.0}}, {"line": "Ir 4f7/2", "atom": "Ir4", "which_is": "surface Ir bonded to 9 Ir, and to O of the species", "atoms_like_it_with_itself": 1, "bond_lengths_ang": {"Ir": "2.69 to 2.77", "species O": [2.04]}, "height_over_the_clean_face's_outermost_heavy_atom_ang": 0.0, "binding_energy_eV": {"r²SCAN": 60.75, "RPBE": 60.74, "PBEsol": 60.75}, "shifts": [{"from": "the substrate's own line", "eV": {"r²SCAN": -0.06, "RPBE": -0.06, "PBEsol": -0.06}, "initial-state_part_in_r²SCAN_eV": -0.1, "final-state_part_in_r²SCAN_eV": 0.04}], "in_r²SCAN": {"bader_charge_without_and_with_the_hole_e": [0.21, 0.04], "correction_for_the_hole's_images_already_included_eV": 0.0}}, {"line": "Ir 4f7/2", "atom": "Ir5", "which_is": "surface Ir bonded to 9 Ir, and to N of the species", "atoms_like_it_with_itself": 1, "bond_lengths_ang": {"Ir": "2.71 to 2.76", "species N": [1.98]}, "height_over_the_clean_face's_outermost_heavy_atom_ang": 0.1, "binding_energy_eV": {"r²SCAN": 60.76, "RPBE": 60.76, "PBEsol": 60.78}, "shifts": [{"from": "the substrate's own line", "eV": {"r²SCAN": -0.05, "RPBE": -0.04, "PBEsol": -0.03}, "initial-state_part_in_r²SCAN_eV": -0.11, "final-state_part_in_r²SCAN_eV": 0.06}], "in_r²SCAN": {"bader_charge_without_and_with_the_hole_e": [0.18, 0.01], "correction_for_the_hole's_images_already_included_eV": 0.0}}], "agreement_of_the_functionals": {"shifts_whose_sign_they_agree_on": 3, "shifts_whose_sign_they_disagree_on": 0, "other_shifts_within_0.1_eV_of_zero_in_one_or_more": 2, "their_mean_span": "0.23 eV, or 6% of the shifts' mean size"}, "clean_face's_top_atoms'_binding_energies_in_r²SCAN_eV": ["Ir bonded to 9 Ir, 0.0 Å deep: 60.34", "Ir bonded to 12 Ir, 2.2 Å deep: 60.96"], "structure": {"about": "In Å, with z along the outward normal. The atoms with lines are numbered, and the rest of the species and the slab's nearest atoms follow.", "cell_ang": [[10.844, 0.0, 0.0], [-5.422, 9.391, 0.0], [0.0, 0.0, 20.0]], "atoms": ["O1 0.00 0.00 0.00", "N2 1.15 1.93 -0.04", "N3 0.61 1.04 0.57", "Ir4 -0.03 -0.12 -2.04", "Ir5 1.34 2.23 -1.99", "Ir -1.36 0.66 -4.24", "Ir -0.02 -1.66 -4.25", "Ir 1.34 0.69 -4.22", "Ir -1.39 -2.47 -2.10", "Ir 2.69 4.59 -2.10", "Ir -2.75 -0.12 -2.10", "Ir 4.06 2.24 -2.10", "Ir 1.34 -2.48 -2.10", "Ir -0.02 4.60 -2.10", "Ir -0.01 3.01 -4.25", "Ir 2.69 3.02 -4.26", "Ir -1.42 2.26 -2.11", "Ir 2.74 -0.14 -2.10"]}, "run_times": ["the ground state of a slab in VASP, in PBEsol and then RPBE and then r²SCAN (67 atoms): 1,717 s on 16 vCPUs (Intel Xeon).", "a core hole of a slab in VASP, in PBEsol and then RPBE and then r²SCAN, 5 runs (67 atoms): 1,376 to 2,945 s each on 16 vCPUs (AMD EPYC, Intel Xeon)."]}